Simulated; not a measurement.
{"formula": "Rb2KH3", "space_group": "Immm", "property": "effective masses", "method": {"name": "r²SCAN+rVV10 without spin–orbit coupling or phonons, as the bare bands' conductivity masses, averaged over each edge's carriers at 300 K", "program": "The DFT code and BoltzTraP2 26.3.1", "known_error": "In our tests against HSE06 with spin–orbit coupling, r²SCAN's mean masses were 8% off for the electrons of 12 semiconductors and 13% off for the holes of nine, which were mostly too light."}, "notes": ["A carrier's mass is the harmonic mean over directions.", "The distance to the next band is the least at one k-point, among the states within 0.1 eV of the edge.", "Coordinates of k are in the reciprocal axes of the conventional cell.", "The remaining notes are on the crystal's structure and ground state.", "The gap in r²SCAN+rVV10 is typically 20 to 30% too narrow, by our tests."], "structure": {"cell": {"a": 4.117, "b": 5.854, "c": 12.408}, "sites": [["Rb", "4i", 0, 0, 0.3333], ["K", "2a", 0, 0, 0], ["H", "2d", 0.5, 0, 0.5], ["H", "4j", 0.5, 0, 0.1579]], "relaxed_in": "r²SCAN+rVV10", "starting_structure": "a calculated one from the Alexandria database"}, "values": {"electron_mass_mₑ": 0.51, "electron_masses_by_direction_mₑ": {"along a": 0.45, "along b": 0.51, "along c": 0.58}, "electron_density_of_states_mass_mₑ": 1.0, "effective_density_of_conduction_states_at_300_K_per_cm3": 2.6e+19, "conduction_bottom_at": "zone-boundary point k = (0.5, 0.5, 0)", "distance_to_the_next_conduction_band_eV": 0.7, "hole_mass_mₑ": 1.3, "hole_masses_by_direction_mₑ": {"along a": 1.2, "along b": 1.2, "along c": 1.5}, "hole_density_of_states_mass_mₑ": 4.0, "effective_density_of_valence_states_at_300_K_per_cm3": 2e+20, "valence_top_at": "zone-boundary point k = (0, 0.5, 0.5)", "distance_to_the_next_valence_band_eV": 0.08}, "ground_state": {"method": "r²SCAN+rVV10", "program": "dft", "energy_above_hull_meV_per_atom": 4, "magnetic_order": "none"}, "notes_on_the_results": {"notes": ["The valence band comes within 0.02 eV of its top at the zone-boundary point k = (0.5, 0.5, 0) too."]}, "run_times": {"this_property": ["r²SCAN+rVV10 single point with band energies, 2 runs (6 atoms, 64 k-points): 8 s (bands at 66 k-points) and 8 s (bands at 76 k-points) on 4 vCPUs (Intel Xeon).", "r²SCAN+rVV10 single point with band energies, 4 runs (6 atoms, 64 k-points): from 4 s (bands at 320 k-points) to 7 s (bands at 253 k-points) on 16 vCPUs, summing to 21 s.", "BoltzTraP2, band interpolation and Boltzmann transport (6 atoms, 5 bands, 627 irreducible k-points): 45 s on 4 vCPUs (AMD EPYC).", "Together these used 9.7 vCPU-minutes."]}}